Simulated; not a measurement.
{"series": "On bare α-Al₂O₃(0001), one Al atom takes 2 of an anionic ligand", "what_changes": "the ligand", "about": "These values are gathered from the members' own records, and the series may have further members that aren't given here. A pair of members is compared in the methods that have both. The methods disagree on it if two put it in opposite orders, each by more than any stated margin, and it's otherwise too close to tell if one is within that margin. Signs are counted likewise. A percentage is null where the mean size is within the margin. Agreement between methods doesn't show that they're right.", "quantities": [{"quantity": "the energy to take up the last ligand from its acid, in eV", "methods_and_checks": ["A model of a step in thermal atomic layer etching. Materials and reagents are varied systematically, so this pair needn't be a known or workable etch. Each value is the energy of its equation's right side less the left, so a large positive one is a very unfavourable step. What isn't in square brackets is a gas. Each gas is the one written molecule, though some would condense or form dimers, as those of Al and Ga do strongly. Plane-wave PAW DFT, with no zero-point terms. Learned potentials proposed the structures, r²SCAN+rVV10 converged them, and any other method is a single point on those. RPBE has no dispersion term, so can put a state that dispersion binds, as it does a large adsorbed molecule, far too high. This sort missed our check against whether acetylacetone etches oxide powders continuously, a little or not at all, which tests only an order. Over 9 cases, the energy of an atom's whole removal from one flat face in r²SCAN+rVV10 put 7 of 20 like pairs (35%) in the measured order, where the mark was 75% and chance gives 50%. So these energies alone don't tell which oxides an acid etches. No other acid was tested. Split afterwards, 4 of 6 pairs of one valence were right, but only 3 of the other 14. The likely reason is that these energies lack the entropy of the gas that is used up, and so favour a metal that takes more ligands. With two or more ligands on the atom, one search alone can miss a far lower form. "], "members": [{"member": "CF₃COO", "note": "[Al with 1 CF₃COO, 1 H] + CF₃COOH → [Al with 2 CF₃COO, 2 H]. With 2 CF₃COO, the Al atom has moved 2.8 Å from its site. By a learned potential, the surface with 2 CF₃COO on its Al atom and 2 H on its O atoms is metastable by about 0.6 eV.", "r²SCAN+rVV10": -3.15, "HSE06-D3(BJ)": -3.06, "rev-vdW-DF2": -2.95, "RPBE": -2.57, "ωB97M-V": -3.15}, {"member": "CH₃COO", "note": "[Al with 1 CH₃COO, 1 H] + CH₃COOH → [Al with 2 CH₃COO, 2 H]. With 2 CH₃COO, 1 of the surface's own O has changed site. That state's energy includes this, on which the methods can differ much. With 2 CH₃COO, the Al atom has moved 2.8 Å from its site.", "r²SCAN+rVV10": -3.52, "HSE06-D3(BJ)": -3.45, "rev-vdW-DF2": -3.18, "RPBE": -2.1, "ωB97M-V": -3.52}, {"member": "HCOO", "note": "[Al with 1 HCOO, 1 H] + HCOOH → [Al with 2 HCOO, 2 H]. With 2 HCOO, 1 of the surface's own O has changed site. That state's energy includes this, on which the methods can differ much. With 2 HCOO, the Al atom has moved 2.7 Å from its site.", "r²SCAN+rVV10": -3.55, "HSE06-D3(BJ)": -3.38, "rev-vdW-DF2": -3.23, "RPBE": -2.33, "ωB97M-V": -3.52}, {"member": "Me₂amd", "note": "[Al with 1 Me₂amd, 1 H] + H(Me₂amd) → [Al with 2 Me₂amd, 2 H]. With 2 Me₂amd, the Al atom has moved 2.8 Å from its site. Me₂amd is N,N'-dimethylacetamidinate. By a learned potential, the surface with 1 Me₂amd on its Al atom and 1 H on its O atoms is metastable by about 0.2 eV.", "r²SCAN+rVV10": -2.84, "HSE06-D3(BJ)": -2.96, "rev-vdW-DF2": -2.62, "RPBE": -1.21, "ωB97M-V": -2.96}, {"member": "OCH₃", "note": "[Al with 1 OCH₃, 1 H] + CH₃OH → [Al with 2 OCH₃, 2 H]. With 2 OCH₃, the Al atom has moved 3.0 Å from its site.", "r²SCAN+rVV10": -2.53, "HSE06-D3(BJ)": -2.4, "rev-vdW-DF2": -2.32, "RPBE": -1.58, "ωB97M-V": -2.47}, {"member": "OiPr", "note": "[Al with 1 OiPr, 1 H] + iPrOH → [Al with 2 OiPr, 2 H]. With 2 OiPr, the Al atom has moved 3.0 Å from its site. OiPr is isopropoxide.", "r²SCAN+rVV10": -2.78, "HSE06-D3(BJ)": -2.73, "rev-vdW-DF2": -2.55, "RPBE": -1.43, "ωB97M-V": -2.78}, {"member": "SCH₃", "note": "[Al with 1 SCH₃, 1 H] + CH₃SH → [Al with 2 SCH₃, 2 H]. With 2 SCH₃, the Al atom has moved 3.0 Å from its site.", "r²SCAN+rVV10": -2.15, "HSE06-D3(BJ)": -2.27, "rev-vdW-DF2": -1.99, "RPBE": -1.32, "ωB97M-V": -2.03}, {"member": "acac", "note": "[Al with 1 acac, 1 H] + Hacac → [Al with 2 acac, 2 H]. With 2 acac, the Al atom has moved 2.8 Å from its site. acac is acetylacetonate.", "r²SCAN+rVV10": -2.58, "HSE06-D3(BJ)": -2.64, "rev-vdW-DF2": -2.3, "RPBE": -1.02, "ωB97M-V": -2.68}, {"member": "acnac", "note": "[Al with 1 acnac, 1 H] + Hacnac → [Al with 2 acnac, 2 H]. With 2 acnac, the Al atom has moved 3.0 Å from its site. acnac is 4-iminopent-2-en-2-olate. By a learned potential, the surface with 2 acnac on its Al atom and 2 H on its O atoms is metastable by about 0.2 eV. Its own record lists a doubt.", "r²SCAN+rVV10": -2.57, "HSE06-D3(BJ)": -2.62, "rev-vdW-DF2": -2.36, "RPBE": -1.24, "ωB97M-V": -2.66}, {"member": "dmae", "note": "[Al with 1 dmae, 1 H] + Hdmae → [Al with 2 dmae, 2 H]. With 2 dmae, the Al atom has moved 3.0 Å from its site. dmae is 2-dimethylaminoethoxide. Its own record lists a doubt.", "r²SCAN+rVV10": -3.51, "HSE06-D3(BJ)": -3.41, "rev-vdW-DF2": -3.16, "RPBE": -1.53, "ωB97M-V": -3.55}, {"member": "hfac", "note": "[Al with 1 hfac, 1 H] + Hhfac → [Al with 2 hfac, 2 H]. hfac is hexafluoroacetylacetonate. By a learned potential, the surface with 1 hfac on its Al atom and 1 H on its O atoms is metastable by about 0.2 eV. Its own record lists a doubt.", "r²SCAN+rVV10": -2.76, "HSE06-D3(BJ)": -2.34, "rev-vdW-DF2": -2.34, "RPBE": -0.9, "ωB97M-V": -2.64}], "agreement": {"margin": 0.03, "all methods but RPBE": {"on_each_member's_sign": {"agree": 11, "disagree": 0}, "on_each_pair's_order": {"agree": 46, "disagree": 4, "too_close_to_tell": 5}}, "all methods": {"on_each_member's_sign": {"agree": 11, "disagree": 0}, "on_each_pair's_order": {"agree": 33, "disagree": 17, "too_close_to_tell": 5}}, "HSE06-D3(BJ) against r²SCAN+rVV10": {"on_each_member's_sign": {"agree": 11, "disagree": 0}, "on_each_pair's_order": {"agree": 47, "disagree": 3, "too_close_to_tell": 5}, "mean_difference": 0.0618, "mean_absolute_difference_as_percent_of_the_mean_size": 4.3, "mean_absolute_difference_in_changes_between_members_as_percent_of_their_mean_size": 31.8}, "rev-vdW-DF2 against r²SCAN+rVV10": {"on_each_member's_sign": {"agree": 11, "disagree": 0}, "on_each_pair's_order": {"agree": 48, "disagree": 0, "too_close_to_tell": 7}, "mean_difference": 0.267, "mean_absolute_difference_as_percent_of_the_mean_size": 9.2, "mean_absolute_difference_in_changes_between_members_as_percent_of_their_mean_size": 17.1}, "ωB97M-V against r²SCAN+rVV10": {"on_each_member's_sign": {"agree": 11, "disagree": 0}, "on_each_pair's_order": {"agree": 48, "disagree": 1, "too_close_to_tell": 6}, "mean_difference": -0.00182, "mean_absolute_difference_as_percent_of_the_mean_size": 2.1, "mean_absolute_difference_in_changes_between_members_as_percent_of_their_mean_size": 17.8}, "RPBE against r²SCAN+rVV10": {"on_each_member's_sign": {"agree": 11, "disagree": 0}, "on_each_pair's_order": {"agree": 34, "disagree": 16, "too_close_to_tell": 5}, "mean_difference": 1.34, "mean_absolute_difference_as_percent_of_the_mean_size": 46.1, "mean_absolute_difference_in_changes_between_members_as_percent_of_their_mean_size": 92.9}}}]}